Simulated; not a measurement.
{"formula": "La2Zn4AlGe3", "space_group": "P-4m2", "property": "relaxed structure and formation energy", "method": {"name": "r²SCAN", "program": "dft", "known_error": "On alloys and other crystals with few anions or none in our tests, it missed measured formation enthalpies by 0.05 eV per atom and volumes by 1.5% on average. Its competing phases and elements may have used any of our builds. Put on one zero, their energies agreed within 0.13 meV per atom in nine of ten, but about one magnetic run in fifty ended in another state."}, "notes": ["A learned potential took the relaxation's first steps, and DFT finished it. No distortion of lower symmetry was looked for, except any that an order of spins or orbitals brings, so the crystal may be unstable against one.", "The hull is built from a list of measured and predicted phases of these elements, in the same method. Most of those were relaxed by a learned potential and then loosely by DFT, which in a few left the potential's cell as it was.", "The states at the Fermi level are averaged over about 0.1 eV.", "A label such as Zn1 counts that element's sites, in the structure's order.", "The formation energy is relative to double hcp La, hcp Zn, fcc Al and diamond Ge.", "Our list of phases has no other structure of this formula, so none was compared."], "values": {"formation_energy_eV_per_atom": -0.516, "energy_above_hull_meV_per_atom": 36, "cohesive_energy_eV_per_atom": 3.41, "band_gap_eV": 0.0, "states_at_fermi_level_per_eV_per_atom": 0.25, "unenhanced_sommerfeld_coefficient_mJ_per_K2_per_mol_of_atoms": 0.6, "density_g_per_cm3": 6.61, "volume_Å3_per_atom": 19.69, "magnetic_order": "none", "dimensions_of_bonding": 3, "is_polar": false, "nearest_neighbours_Å": {"Zn–Ge": 2.46, "Zn–Al": 2.57, "La–Ge": 3.31}, "neighbours": {"La": "6 Ge (4 at 3.31 and 2 at 3.39 Å), 8 Zn (4 at 3.31 and 4 at 3.40 Å) and 2 Al at 3.39 Å [1 more Ge at 4.01 Å]", "Zn1 and Zn2": "4 Ge at 2.58 Å, 4 Zn at 3.07 Å and 4 La at 3.40 Å", "Zn3": "3 Ge (1 at 2.46 and 2 at 2.57 Å), 2 Al at 2.57 Å and 4 La at 3.31 Å", "Al": "4 Zn at 2.57 Å, 4 Ge at 3.07 Å and 4 La at 3.39 Å [distorted cuboctahedron]", "Ge1": "4 Zn at 2.57 Å, 4 Al at 3.07 Å and 4 La at 3.39 Å [distorted cuboctahedron]", "Ge2": "5 Zn (1 at 2.46 and 4 at 2.58 Å) and 4 La at 3.31 Å"}, "lowest_mixture_of_other_formulas": [{"formula": "La2Zn6Ge3", "space_group": "P-62m", "share_of_atoms": 0.4, "formation_energy_eV_per_atom": -0.513, "structure_is_from": "the Materials Project"}, {"formula": "LaZnAlGe2", "space_group": "P3m1", "share_of_atoms": 0.273, "formation_energy_eV_per_atom": -0.558, "structure_is_by_analogy": true}, {"formula": "LaZn2AlGe", "space_group": "P4/nmm", "share_of_atoms": 0.227, "formation_energy_eV_per_atom": -0.552, "structure_is_by_analogy": true}, {"formula": "La3Zn4Ge4", "space_group": "Immm", "share_of_atoms": 0.1, "formation_energy_eV_per_atom": -0.694, "structure_is_from": "OQMD"}], "energy_above_that_mixture_meV_per_atom": 36}, "structure": {"cell": {"a": 4.346, "c": 10.43}, "sites": [["La", "2g", 0, 0.5, 0.2507], ["Zn", "1a", 0, 0, 0], ["Zn", "1b", 0.5, 0.5, 0], ["Zn", "2g", 0, 0.5, 0.6308], ["Al", "1c", 0.5, 0.5, 0.5], ["Ge", "1d", 0, 0, 0.5], ["Ge", "2g", 0, 0.5, 0.8666]], "relaxed_in": "r²SCAN", "before_relaxation": {"source": "a calculated one from the Alexandria database", "space_group": "P-4m2", "cell": {"a": 4.36, "c": 10.566}, "sites": [["La", "2g", 0, 0.5, 0.2511], ["Zn", "1a", 0, 0, 0], ["Zn", "1b", 0.5, 0.5, 0], ["Zn", "2g", 0, 0.5, 0.6309], ["Al", "1c", 0.5, 0.5, 0.5], ["Ge", "1d", 0, 0, 0.5], ["Ge", "2g", 0, 0.5, 0.865]]}}, "notes_on_the_results": {"notes": ["No lower state came from starting with parallel spins."]}, "run_times": {"relaxation_and_ground_state": ["The learned potential PET-MAD, first guess at the structure, which DFT may not use (10 atoms): 16 s on 4 vCPUs (AMD EPYC).", "r²SCAN single point, 5 runs (10 atoms): from 11 s (192 k-points, light settings) to 26 s (432 k-points) on 4 vCPUs (AMD EPYC), summing to 96 s.", "r²SCAN relaxation (10 atoms, 196 k-points, 5 steps): 24 s on 4 vCPUs (AMD EPYC).", "r²SCAN single point with band energies (10 atoms, 256 k-points, bands at 115 k-points): 13 s on 16 vCPUs (AMD EPYC).", "Together these used 13 vCPU-minutes."]}}